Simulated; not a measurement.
{"subject": "Diffusion of one Au adatom on Al(110)", "series": ["Adatoms on Al(110), in which the adatom changes", "Au adatoms on metals' fcc (110) faces, in which the substrate's metal changes"], "substrate": "The cell has Al₈₄ and one adatom, in 11.28 × 11.97 Å at 90°, and is 24.0 Å high. It was cut from the fcc crystal (a = 3.990 Å in r²SCAN+rVV10), with close-packed rows along x, and its lowest 36 atoms are held. The clean slab was relaxed in each semilocal method, also from one random shake, which found nothing lower by over 0.02 eV. No other reconstruction was tried, whatever the real face does.", "method": {"r²SCAN+rVV10": "Plane-wave PAW in the DFT code, with a cutoff of 450 eV (the middle of a smooth one), 3 × 3 k-points centred on Γ, Gaussian smearing of 0.15 eV extrapolated to zero, and a dipole correction. Sites and saddles were run without spin, unless a test of each found a lower magnetic state. Each site and saddle is converged to 0.03 eV/Å on DFT's own forces, and each saddle's DFT curvature along its path is negative or nearly zero, unless a doubt says otherwise. Forces had an SCF tolerance of 1e-6 eV an atom, which is looser than the default. Each energy had the default, and the program's search for lower electronic states.", "PBEsol": "Converged in the same way at its own lattice constant (+0.6%), with a cutoff of 420 eV. Its points began at r²SCAN+rVV10's, and it had no search of its own for other sites or paths.", "RPBE": "Converged in the same way at its own lattice constant (+1.9%), with a cutoff of 420 eV. Its points began at r²SCAN+rVV10's, and it had no search of its own for other sites or paths.", "search": "The learned potential PET-MAD-S v1.6.0, corrected to this case's 23 r²SCAN+rVV10 points, proposed the structures. From 7 unlike places it found 2 sites and traced 2 paths between sites, and 2 exchanges with one surface atom, of which DFT followed the lowest if it came within about 0.6 eV of the hops. Every energy here is DFT's, but which sites a saddle joins, and the stability of each point in other directions, rest on that corrected potential.", "left_out": "The energies have no zero-point or thermal part, and no spin–orbit coupling. The cell is neutral, and the surface has no defects but those named."}, "known_errors": ["Against 87 measured barriers on flat faces, mostly of metals, r²SCAN+rVV10's median error is 26% (0.08 eV), more often too high than too low, which misses our mark of 20%. Between cases that share an adatom or a substrate and differ by over 0.1 eV, it has the right order in 169 of 186 pairs, with a mean error of 47% of the mean difference. The measurements have errors too, and those of different laboratories sometimes differ severalfold. On the 67 that all three have, the median errors are 25% in r²SCAN+rVV10, 26% in PBEsol and 19% in RPBE.", "Against 26 measured adsorption energies of metal atoms, nearly all on metals, r²SCAN+rVV10's median error is 26% (0.53 eV; always guessing the measured median gives 15%), and it binds too strongly in 21. That misses our mark of 10%.", "A harder search from other starts, begun on another potential, was made for 24 random cases of this sort. It changed none of 31 barriers by over 0.03 eV, and 2 more had a value in only one of the searches. Rearranged structures are only met by chance, and it met one over 0.1 eV below the usual search's lowest in 1 of those cases. In one its lowest site was 1.6 eV (20%) higher.", "In 15 random cases on flat metals, two more layers with a finer k-mesh and more vacuum changed barriers by a mean of 0.01 eV (2% of their mean size) and at most 0.03 eV, and adsorption energies by a mean of 0.04 eV (1% or less of their mean size) and at most 0.14 eV. In 1 case the larger cell gave no barrier. In one more the two cells' lowest sites were unlike structures, 2.8 eV apart.", "In 11 random cases on flat metals, a wider cell changed barriers by a mean of 0.01 eV (3% of their mean size) and at most 0.07 eV, and adsorption energies by a mean of 0.04 eV (1% of their mean size) and at most 0.11 eV. In one more the two cells' lowest sites were unlike structures, 1.1 eV apart."], "meanings": "An adsorption energy is from the clean slab and the free atom, and is negative where the atom binds. A barrier for hopping is the highest saddle on the lowest route that was found from the adatom's lowest site to a copy of it, less that site's energy. A structure counts as rearranged, and not as a site, if an atom of the slab has left its place, or if the adatom lies over 2 Å below where it would touch the slab from above (by covalent radii). In an exchange the adatom takes a surface atom's place, and that atom becomes the adatom. Its barrier also counts from the lowest site.", "energies_eV": {"barrier for hopping, in the easiest direction": {"r²SCAN+rVV10": 0.687, "PBEsol": 0.623, "RPBE": 0.559}, "barrier for hopping, in any other direction": {"r²SCAN+rVV10": 1.041, "PBEsol": 1.168, "RPBE": 0.761}, "barrier for exchange with a surface atom": {"r²SCAN+rVV10": 0.466, "PBEsol": 0.46, "RPBE": 0.464}, "adsorption energy": {"r²SCAN+rVV10": -4.521, "PBEsol": -4.622, "RPBE": -3.493}}, "agreement_between_methods": ["The barrier for hopping spans 0.128 eV among these 3 methods, or 21% of their mean size.", "The adsorption energy spans 1.129 eV among these 3 methods, or 27% of their mean size.", "Of the easiest hop and exchange, exchange is lower in r²SCAN+rVV10, PBEsol and RPBE.", "They agree on the sign of each energy that more than one of them gives."], "rates_per_second": {"about": "At 25, 100, 250 and 400 °C, for crossing one copy of that saddle from the site that its barrier counts from, by transition-state theory with no tunnelling or recrossing. Every method takes r²SCAN+rVV10's prefactors, which treat the adatom alone, on a held slab, as a quantum harmonic oscillator. The prefactors haven't been checked against measurements, and an error of 0.1 eV in a barrier changes a rate 49-fold at 25 °C and 5.6-fold at 400 °C.", "hopping, in the easiest direction": {"prefactor": "2.2e12, 2.2e12, 2.2e12, 2.2e12 (from vibrations of 2.2, 2.7 and 3.0 THz at the site, and 2.5 and 3.2 THz across the saddle)", "r²SCAN+rVV10": "5.4e0, 1.2e3, 5.3e5, 1.6e7", "PBEsol": "6.5e1, 8.5e3, 2.2e6, 4.8e7", "RPBE": "7.9e2, 6.2e4, 9.1e6, 1.4e8", "fastest_over_slowest": "1.5e2, 54, 17, 9.1"}, "hopping, in any other direction": {"prefactor": "2.6e12, 2.6e12, 2.6e12, 2.6e12 (from vibrations of 2.2, 2.7 and 3.0 THz at the site, and 2.1 and 3.2 THz across the saddle)", "r²SCAN+rVV10": "6.6e-6, 2.3e-2, 2.4e2, 4.2e4", "PBEsol": "4.7e-8, 4.4e-4, 1.5e1, 4.7e3", "RPBE": "3.6e-1, 1.4e2, 1.2e5, 5.2e6", "fastest_over_slowest": "7.6e6, 3.1e5, 8.3e3, 1.1e3"}, "exchange with a surface atom": {"prefactor": "2.2e12, 2.2e12, 2.2e12, 2.2e12 (assumed to be that for hopping in the easiest direction, so these rates may be tenfold off or more)", "r²SCAN+rVV10": "2.9e4, 1.1e6, 7.2e7, 7.2e8", "PBEsol": "3.7e4, 1.4e6, 8.2e7, 7.9e8", "RPBE": "3.2e4, 1.2e6, 7.5e7, 7.4e8", "fastest_over_slowest": "1.3, 1.2, 1.1, 1.1"}}, "routes_in_r²SCAN+rVV10": {"barrier for hopping, in the easiest direction": "The route runs along the close-packed rows. On the corrected potential the route has 1 move, of 2.8 Å, and advances by (-2.8, 0.0) Å.", "barrier for hopping, in any other direction": "The route runs across the close-packed rows. On the corrected potential the route has 1 move, of 4.0 Å, and advances by (0.0, -4.0) Å.", "barrier for exchange with a surface atom": "On the corrected potential the Al atom that is pushed out ends 4.7 Å from where the adatom was, across the close-packed rows."}, "sites_and_saddles_in_r²SCAN+rVV10": {"lowest site": {"place": "a hollow of the trough", "nearest_neighbours_A": "1 Al at 2.52, 4 Al at 2.58", "height_over_the_clean_slab's_outermost_atom_A": 0.99, "most_displaced_atom_of_the_slab": "Al, by 0.25 Å", "adatom's_Bader_charge_e": -2.23, "adatom's_Hirshfeld_moment_muB": 0.0, "change_in_the_work_function_eV": 0.14, "atoms_around_the_adatom_A": "Au 0.00 0.00 0.00; Al 0.00 0.00 -2.52; Al -1.50 1.91 -0.88; Al 1.50 1.91 -0.88; Al 1.50 -1.91 -0.88; Al -1.50 -1.91 -0.88; Al 2.87 0.00 -2.38; Al -2.87 0.00 -2.38"}, "saddle of the hop in the easiest direction": {"energy_over_the_lowest_site_eV": 0.687, "place": "a long bridge, in the trough", "nearest_neighbours_A": "2 Al at 2.47, 1 Al at 2.62, 1 Al at 2.63", "height_over_the_clean_slab's_outermost_atom_A": 0.94, "most_displaced_atom_of_the_slab": "Al, by 0.37 Å", "adatom's_Bader_charge_e": -1.84, "adatom's_Hirshfeld_moment_muB": 0.0, "change_in_the_work_function_eV": 0.09, "adatom's_rough_share_of_the_motion_along_the_path": 0.85, "atoms_around_the_adatom_A": "Au 0.00 0.00 0.00; Al 0.00 -2.34 -0.79; Al 0.00 2.34 -0.79; Al 1.44 0.00 -2.19; Al -1.45 0.00 -2.19; Al 2.86 -2.05 -0.94; Al 2.86 2.05 -0.94; Al -2.86 -2.05 -0.94; Al -2.86 2.05 -0.94; Al 0.00 -1.99 -3.64; Al 0.00 2.00 -3.64"}, "saddle of the hop in another direction": {"energy_over_the_lowest_site_eV": 1.041, "place": "a short bridge, on a row", "nearest_neighbours_A": "2 Al at 2.44", "height_over_the_clean_slab's_outermost_atom_A": 2.01, "most_displaced_atom_of_the_slab": "Al, by 0.13 Å", "adatom's_Bader_charge_e": -1.12, "adatom's_Hirshfeld_moment_muB": 0.0, "change_in_the_work_function_eV": 0.1, "adatom's_rough_share_of_the_motion_along_the_path": 0.98, "atoms_around_the_adatom_A": "Au 0.00 0.00 0.00; Al 1.50 0.15 -1.92; Al -1.50 0.15 -1.92; Al 0.00 -1.79 -3.30; Al 0.00 2.09 -3.28; Al -1.40 -3.80 -2.01; Al 1.40 -3.80 -2.01"}, "saddle of the exchange": {"energy_over_the_lowest_site_eV": 0.466, "nearest_neighbours_A": "1 Al at 2.52, 1 Al at 2.54, 1 Al at 2.63, 1 Al at 2.65, 1 Al at 2.92", "height_over_the_clean_slab's_outermost_atom_A": 0.44, "most_displaced_atom_of_the_slab": "Al, by 1.82 Å, with its neighbours 1 Au at 2.54, 1 Al at 2.67, 1 Al at 2.70, 1 Al at 2.76 Å", "adatom's_Bader_charge_e": -1.91, "adatom's_Hirshfeld_moment_muB": 0.0, "change_in_the_work_function_eV": 0.17, "adatom's_rough_share_of_the_motion_along_the_path": 0.53, "atoms_around_the_adatom_A": "Au 0.00 0.00 0.00; Al 1.21 1.13 -1.90; Al -0.87 -2.31 0.59; Al -1.74 1.00 -1.70; Al 2.48 -0.85 -0.39; Al -0.27 2.88 -0.35; Al -3.13 -1.07 -0.37; Al -0.31 -0.93 -3.24; Al 1.04 -2.85 -1.70; Al -1.78 -2.93 -1.88; Al 2.57 3.07 -0.45; Al 2.51 -0.93 -3.21"}, "end of the exchange": {"nearest_neighbours_A": "1 Al at 2.66, 2 Al at 2.69, 1 Al at 2.70, 1 Al at 2.72, 2 Al at 2.75, 1 Al at 2.89", "height_over_the_clean_slab's_outermost_atom_A": -0.14, "most_displaced_atom_of_the_slab": "Al, by 2.68 Å, with its neighbours 1 Al at 2.68, 1 Al at 2.71, 1 Au at 2.72, 1 Al at 2.76, 1 Al at 2.77 Å", "place": "in the place of the atom that it pushed out", "adatom's_Hirshfeld_moment_muB": 0.0, "change_in_the_work_function_eV": 0.18, "atoms_around_the_adatom_A": "Au 0.00 0.00 0.00; Al 1.38 -1.95 -1.18; Al -0.05 0.07 -2.69; Al 1.35 2.05 -1.09; Al -1.48 2.01 -1.03; Al -1.29 -1.87 1.50; Al 2.74 0.04 0.15; Al -1.47 -1.95 -1.26; Al -2.88 -0.06 0.26; Al 2.79 0.08 -2.65; Al 0.00 -3.88 0.27; Al -2.88 0.07 -2.62; Al -0.05 4.09 0.16"}}, "clean_surface": {"work_function_eV": {"r²SCAN+rVV10": 4.03, "PBEsol": 4.01, "RPBE": 3.91}}, "free_atom": {"moment_muB": {"r²SCAN+rVV10": 1.0, "PBEsol": 1.0, "RPBE": 1.0}}, "run_times": ["r²SCAN+rVV10 relaxation of a bulk metal in the DFT code (1 atoms): 7 s on 8 vCPUs (AMD EPYC).", "r²SCAN+rVV10 relaxation of a clean slab (84 atoms): 137 s on 16 vCPUs (AMD EPYC).", "search for sites and paths on the learned potential PET-MAD-S v1.6.0 (85 atoms): 244 s on 8 vCPUs (AMD EPYC).", "r²SCAN+rVV10 single points that steer the search in the DFT code, 3 runs (85 atoms): 13 to 16 s each on one H100.", "search for sites and paths on the learned potential PET-MAD-S v1.6.0, corrected to the DFT points so far, 2 runs (85 atoms): 317 to 452 s each on 8 vCPUs (AMD EPYC, Intel Xeon).", "r²SCAN+rVV10 points that settle a minimum, and its search for lower states, in the DFT code, 2 runs (85 atoms): 26 to 30 s each on one H100.", "r²SCAN+rVV10 points that settle a saddle, and its search for lower states, in the DFT code, 3 runs (85 atoms): 36 to 43 s each on one H100.", "r²SCAN+rVV10 single point of a clean slab, with the search for lower states, in the DFT code (84 atoms): 140 s on 16 vCPUs (AMD EPYC).", "r²SCAN+rVV10 states of a free atom in the DFT code (1 atoms): 21 s on 8 vCPUs (AMD EPYC).", "r²SCAN+rVV10 single points for the adatom's vibrations in the DFT code, 3 runs (85 atoms): 16 to 18 s each on one H100.", "PBEsol relaxation of a bulk metal in the DFT code (1 atoms): 5 s on 8 vCPUs (AMD EPYC).", "PBEsol relaxation of a clean slab, 2 runs (84 atoms): 12 to 55 s each on 16 vCPUs (AMD EPYC).", "PBEsol single point of a clean slab, with the search for lower states, in the DFT code (84 atoms): 99 s on 16 vCPUs (AMD EPYC).", "PBEsol states of a free atom in the DFT code (1 atoms): 10 s on 8 vCPUs (AMD EPYC).", "PBEsol points that settle a minimum, and its search for lower states, in the DFT code (85 atoms): 21 s on one H100.", "PBEsol points that settle a saddle, and its search for lower states, in the DFT code, 3 runs (85 atoms): 30 to 37 s each on one H100.", "RPBE relaxation of a bulk metal in the DFT code (1 atoms): 6 s on 8 vCPUs (AMD EPYC).", "RPBE relaxation of a clean slab, 2 runs (84 atoms): 13 to 66 s each on 16 vCPUs (AMD EPYC).", "RPBE single point of a clean slab, with the search for lower states, in the DFT code (84 atoms): 122 s on 16 vCPUs (AMD EPYC).", "RPBE states of a free atom in the DFT code (1 atoms): 9 s on 8 vCPUs (AMD EPYC).", "RPBE points that settle a minimum, and its search for lower states, in the DFT code (85 atoms): 26 s on one H100.", "RPBE points that settle a saddle, and its search for lower states, in the DFT code, 3 runs (85 atoms): 28 to 39 s each on one H100."]}